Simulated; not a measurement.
{"formula": "Hf2TiIr2In3", "space_group": "Amm2", "property": "surface energy and work function", "of": {"face": "(0 3 1)", "terminations": ["Ir, with Ir at 0.09 Å and Hf at 0.66 Å beneath it as cut", "2 In, with In at 1.16 Å beneath it as cut"]}, "method": {"name": "r²SCAN on a slab", "program": "dft", "known_error": "In our r²SCAN tests, work functions were 0.2 eV too low on average and up to 0.7 (37 faces of 16 crystals), and five elements' mean surface energies within 21% of measurement; compounds' are untested."}, "notes": ["The surface stress is rough: in our test on one face of a metal, it went from 0.8 to 1.9 N/m with the mesh and the thickness.", "The slab's two sides differ, so its energy and stress are their means, and any pair of numbers is in the order of the terminations.", "The slab is bare and stoichiometric. A learned potential (PET-OMat) chose its cut and starting positions, from which r²SCAN relaxed it, with its middle held. A reconstruction may have been missed, and no other thickness was tried.", "The values leave out spin–orbit coupling."], "values": {"mean_surface_energy_J_per_m2": 1.71, "work_function_eV": [4.71, 4.34], "mean_tensile_surface_stress_averaged_over_directions_N_per_m": 2.2, "outer_atoms_move_out_from_slab_middle_A": [{"Ir": -0.19}, {"In": 0.08}]}, "structure": {"cell": {"a": 3.158, "b": 12.973, "c": 7.436}, "sites": [["Hf", "4d", 0, 0.2101, 0], ["Ti", "2a", 0, 0, 0.37], ["Ir", "4e", 0.5, 0.1625, 0.2933], ["In", "2b", 0.5, 0, 0.0274], ["In", "4e", 0.5, 0.1139, 0.673]], "relaxed_in": "r²SCAN", "starting_structure": "a calculated one from the Open Quantum Materials Database", "slab": {"atoms": 24, "thickness_A": 11.2, "surface_cell": {"a": 3.16, "b": 12.9, "gamma": 90.0}}}, "ground_state": {"method": "r²SCAN", "program": "dft", "energy_above_hull_meV_per_atom": 14, "magnetic_order": "none"}, "notes_on_the_results": {"notes": ["The cut breaks 9.8 Hf–In (3.06 to 3.16 Å), 9.8 Ir–In (2.89 to 3.04 Å), 4.9 Hf–Ir (2.75 Å), 4.9 In–In (2.95 to 3.02 Å), 4.9 Ti–In (3.12 Å) and 4.9 Ti–Ir (2.69 Å) bonds per nm², for the two new faces together.", "Another cut of this face gives 1.74 J/m², as the mean of its two sides."]}, "run_times": {"this_property": ["The learned potential PET-OMat, first guess at the structure, which DFT may not use (8 atoms): 11 s on 4 vCPUs (AMD EPYC).", "The learned potential PET-OMat, screening and relaxations of candidate slabs, 3 runs (at most 112 atoms): from 37 s (1 face) to 2.9 min (12 faces) on 16 vCPUs, summing to 4.3 min.", "r²SCAN relaxation in a fixed cell, 6 runs (cell with vacuum): from 27 s (16 atoms, 60 k-points, 5 steps) to 2.5 min (48 atoms, 24 k-points, 5 steps) on 16 vCPUs (AMD EPYC), summing to 7.0 min.", "r²SCAN single point, 12 runs: from 23 s (16 atoms, 144 k-points, cell with vacuum) to 6.0 min (48 atoms, 54 k-points, cell with vacuum) on 16 vCPUs, summing to 14 min.", "Together these used 6.8 vCPU-hours.", "These runs were for 6 cuts of its faces together."]}}